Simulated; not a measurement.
{"formula": "Sr4BiSbO", "space_group": "I4mm", "property": "Mössbauer parameters", "of": {"nucleus": "121Sb"}, "method": {"name": "r²SCAN+rVV10", "program": "dft", "known_error": "In our tests its isomer shifts missed 16 measured ones by 0.5 mm/s on average, and its quadrupole couplings missed 83 measured ones of various elements, three of them Sb's, by 10% in the median."}, "notes": ["The parameters are for atoms at rest. Velocities are for the γ ray of 37.13 keV. The coupling is eQVzz, for the ground level's tabulated quadrupole moment Q of −543 mb (Stone, IAEA, INDC(NDS)-0833, 2021).", "The isomer shift is against InSb, from the density at the nucleus by a straight line that is fitted to the measured shifts of 16 sites. In our tests that line put InSb itself at +0.47 mm/s, and not at zero. How well it ranks similar crystals hasn't been tested.", "Spin–orbit coupling is left out, which can move the gradients at and beside Bi and Sb. In our tests it moved some heavy elements' by next to nothing, and Bi's in Bi₂Se₃ by over half.", "The remaining notes are on the crystal's structure and ground state.", "Without spin–orbit coupling, the gap in r²SCAN+rVV10 of a compound of Pb, Bi or Po can be far wider than the real one, as it is in PbTe and Bi₂Te₃.", "With spin–orbit coupling a gap in r²SCAN+rVV10 is usually too narrow, so it needn't be nearer the real one than the gap without."], "structure": {"cell": {"a": 4.967, "c": 17.503}, "sites": [["Sr", "2a", 0, 0, 0], ["Sr", "2a", 0, 0, 0.3391], ["Sr", "4b", 0, 0.5, 0.1612], ["Bi", "2a", 0, 0, 0.8021], ["Sb", "2a", 0, 0, 0.5263], ["O", "2a", 0, 0, 0.1493]], "relaxed_in": "r²SCAN+rVV10", "starting_structure": "a calculated one, made by putting other elements into a structure from the Materials Project or the Crystallography Open Database and relaxing it with the learned potential PET-OMat"}, "values": {"sites": {"Sb": {"isomer_shift_mm_per_s": 1.67, "quadrupole_coupling_mm_per_s": 1.19, "Vzz_1e21_V_per_m2": -2.71, "asymmetry": 0, "Vzz_axis": "along c (towards a neighbouring Sr)"}}}, "ground_state": {"method": "r²SCAN+rVV10", "program": "dft", "energy_above_hull_meV_per_atom": 0, "magnetic_order": "none"}, "notes_on_the_results": {"notes": ["By Löwdin's projections, Sb's valence shell holds 1.44 s and 4.03 p electrons, of which the p orbital along the axis of Vzz holds 1.35 electrons, and the two across it 1.34 each on average. These counts move charge from anions to cations, so they compare only between sites with like neighbours, and to about 0.03 electron. In our tests an imbalance of under 0.2 electron followed the gradient poorly. In a few test crystals an s electron was worth about −19 mm/s of shift, and a p electron +1."]}, "run_times": {"this_property": ["r²SCAN+rVV10 single point with electric field gradients (7 atoms, 243 k-points): 19 s on 4 vCPUs (AMD EPYC).", "r²SCAN+rVV10 single point (7 atoms, 243 k-points): 15 s on 4 vCPUs (AMD EPYC).", "Together these used 2.3 vCPU-minutes."]}}